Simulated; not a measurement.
{"formula": "Pd3Au2Zn2", "space_group": "C2/m", "property": "orbital make-up of the electronic states", "method": {"name": "r²SCAN, with Löwdin's projections of the states", "program": "our DFT code", "known_error": "In our tests on 61 crystals, our DFT code and VASP agreed within 0.05 eV on a centre and 1 point on a share nine times in ten, but another choice of orbitals often changes a share by 10 to 60% of itself, and typically moves a centre by 0.1 eV, or by 0.3 for an early metal's d and 0.7 for a metal's p."}, "notes": ["Our DFT code projects the states on free atoms' orbitals, made orthogonal by Löwdin's method, and our own script averages over energy, so counts and shares are approximate.", "A shell's centre is the mean energy of the middle 80% of its filled states, over all its element's atoms, and its marks are the means around their 10% and 90% points. Its count includes its share of the bonds, so a formally empty shell has one too.", "In our tests against measurement (in arXiv:1505.05245 and arXiv:2007.11150), r²SCAN put the d states of Zn and Cd 1.6 to 3.2 eV too high.", "Energies are from the Fermi level, and states are counted down to −12 eV, or −17 for Zn 3d. A shell may have gaps between its marks, so its centre is a mean and needn't be a level. Weight in a distant band can pull a mark far out, and the centre too.", "Densities of states are of both spins, and are converged to about 5%, except beside narrow peaks and in dips. Those at the Fermi level are averaged over about 0.1 eV, so beside a steep edge they take in its tail.", "These states are calculated without spin–orbit coupling, which would split Au 5d."], "caution": "Some of these results are doubtful; see the notes after them.", "values": {"filled_shells": {"Pd 4d": {"electrons_per_atom": 9.5, "centre_eV": -2.66, "lower_mark_eV": -5.2, "upper_mark_eV": -1.1}, "Au 5d": {"electrons_per_atom": 9.8, "centre_eV": -4.67, "lower_mark_eV": -6.3, "upper_mark_eV": -2.3}, "Zn 3d": {"electrons_per_atom": 10.0, "centre_eV": -7.47, "lower_mark_eV": -7.7, "upper_mark_eV": -6.5}}, "states_at_the_fermi_level_per_eV_per_atom": 0.35, "mean_states_per_eV_per_atom_in_ranges_from_the_fermi_level": {"−1.5 to 0 eV": 0.71, "−0.3 to 0 eV": 0.39, "0 to 0.3 eV": 0.34, "0 to 1.5 eV": 0.3}, "shares_at_the_fermi_level_percent": {"Pd 4d": 40, "Au 5d": 7, "Zn 3d": 1, "the rest": 52}, "states_at_the_fermi_level_per_eV_per_atom_of_its_element": {"Pd 4d": 0.33, "Au 5d": 0.086, "Zn 3d": 0.007}}, "structure": {"cell": {"a": 8.67, "b": 3.929, "c": 6.441, "beta": 102.64}, "sites": [["Pd", "2a", 0, 0, 0], ["Pd", "4i", 0.137, 0, 0.4296], ["Au", "4i", 0.4077, 0, 0.2622], ["Zn", "4i", 0.3013, 0, 0.8313]], "relaxed_in": "r²SCAN", "starting_structure": "a calculated one from the Alexandria database"}, "ground_state": {"method": "r²SCAN", "program": "our DFT code", "energy_above_hull_meV_per_atom": 63, "magnetic_order": "none"}, "notes_on_the_results": {"notes": ["Within 1.5 eV of the Fermi level the density of states, per eV and atom and averaged over about 0.1 eV, is highest (1.28) at the lower end of that range. Within 1.5 eV of the Fermi level it is lowest (0.24) at the upper end of that range.", "The rest of the states lies in shells that aren't named, such as most elements' outer s, or in no orbital, as between the atoms. At the Fermi level it is so large that the named shells are a poor description. Most metals' empty p shells aren't projected on, so their neighbours' counts and shares take in part of that weight."]}, "run_times": {"this_property": ["Our DFT code, r²SCAN single point with density of states (7 atoms, 600 k-points, 3,564-point k-mesh for the density of states): 32 s on 16 vCPUs (AMD EPYC)."]}}